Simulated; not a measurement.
{"material": "amorphous SiO₂/largely crystalline HfO₂ with an oxide layer of 75% Al and 25% V", "family": "dipole layers between amorphous silica and largely crystalline hafnia", "design": {"dopant": "V", "codopant": "Al", "share": 75}, "added_cations_1e14_per_cm2": {"Al": 5.44, "V": 1.81}, "method": "Learned potentials made this structure. NEP89 quenched the two films, and PET-MAD relaxed them, and then, with every mass set to 25 u, melted the middle of the stack at 5000 K, held it at 3200 K for 4.5 ps, cooled it to 1400 K in 9 ps and then to 100 K, and relaxed it. r²SCAN at 500 eV (PAW, Γ point, dipole correction) then relaxed it for up to 12 steps, towards 0.12 eV/Å. Atoms tagged 0 stayed where the potentials put them, and those tagged 2 moved as one body. The undoped stacks' and crystalline oxides' values were calculated beforehand in the DFT code, with the same PAW files. A threshold shift is the vacuum step of a blank, which is the same stack with a layer of HfO₂, less this stack's.", "check_against_measurements": "This method missed its check: for six elements, differences between mean shifts were 0.32 V off, where 0.25 was allowed and predicting no change gives 0.44. That supports a large change's direction, and not its size. The other quantities are unchecked. Measured with Al alone, in other stacks: +40 mV for each 10¹⁴/cm² (Suarez-Segovia et al., IEEE Electron Device Letters), and +0.12 V for 0.56 nm of its oxide (Zheng et al., IEEE Transactions on Electron Devices, 2022). No measured shift was compared for V.", "limits": "There is no silicon channel, gate metal or fixed charge, and the layer was put at the interface by hand. The potentials have no explicit long-range electrostatics. PET-MAD's energies favour large dipoles more than r²SCAN's do, so it probably exaggerates differences between layers. The slab's free faces can set its gap. The melt's height is fixed by an assumed volume for each oxide, which the added thickness mostly repeats.", "note": "This is one small glass. Its step scatters from glass to glass by 0.6 to 1.2 V, depending on the layer, so only the mean of many is a prediction. A state's shares are as the DFT code divides it among the atoms, and another division would give other shares.", "zero_of_the_shifts": "The blank only adds HfO₂ to HfO₂, which should shift nothing, yet its vacuum step lies 0.26 ± 0.05 V from that of the stack with no layer, for an unknown cause. So the zero of these shifts is unsure by about that much, and those from the blank were mostly more negative than the measured ones.", "threshold_shift_of_all_cells_V": {"mean": 0.284, "standard_error": 0.077, "cells": 127, "mean_from_the_stack_with_no_layer": 0.555}, "r2SCAN": {"vacuum_step_hafnia_less_silica_eV": -1.853, "slab_gap_eV": 2.884, "highest_filled_state_shares": {"O": 0.96, "Si": 0.02, "Hf": 0.01, "Al": 0.01, "V": 0.0}, "lowest_empty_state_shares": {"O": 0.27, "Si": 0.0, "Hf": 0.04, "Al": 0.0, "V": 0.69}, "threshold_shift_V": 0.435, "largest_force_left_eV_per_angstrom": 0.109, "dopants": {"Al": {"effective_coordination_number": 4.0, "oxygen_bond_angstrom": 1.789, "share_of_its_oxygens_on_Si": 0.43, "share_of_its_oxygens_on_Hf": 0.67}, "V": {"effective_coordination_number": 3.93, "oxygen_bond_angstrom": 1.716, "share_of_its_oxygens_on_Si": 0.0, "share_of_its_oxygens_on_Hf": 0.88}}, "Si_O_Si_bridges": 38, "oxygens_on_one_Si": 20, "O_O_bonds": 0}, "structure_from_the_learned_potentials": {"cell_angstrom": [10.5, 10.5, 29.0], "elements": "O O O O O O Si O O O O O Si Si O O Si O O Si O O Si Si O O O Si O Si Si O O O O O Si O O O Si O O Si Si Si O Si Si Si Si Si O O Si Si O O O O O Si O O Si O O O O O O O Hf O Hf Hf O Hf Hf Hf O Hf O O O O O O O Hf Hf O Hf Hf O O O O Hf O O O Hf O O O O Hf O O O O O Hf O O O Hf Hf Hf O Hf O O O Hf Hf O O O O O O O O O O Hf Hf O O O Hf O O Al O Al O O O O O O O O Al V Al V Al O O Al O O", "tags": "1101110100001111010000111111010101100110101000101111100111111001100000012111212122221221212121112122112121121112211121111222212211221222212111221111111111111111111111", "positions_angstrom": [[6.829, 3.854, 11.085], [2.694, 0.05, 13.577], [5.738, 10.232, 6.321], [10.18, 2.22, 15.134], [0.734, 6.556, 11.786], [5.004, 2.463, 9.482], [6.43, 6.566, 7.549], [7.443, 5.294, 13.221], [1.25, 0.537, 7.434], [0.655, 1.933, 5.314], [3.642, 8.702, 6.759], [6.142, 5.999, 9.071], [0.54, 2.569, 16.467], [4.803, 6.304, 9.977], [10.052, 1.362, 9.135], [7.033, 8.722, 12.153], [0.728, 7.141, 7.95], [2.312, 2.043, 9.337], [9.621, 7.134, 5.403], [8.644, 1.46, 8.288], [10.139, 5.967, 7.707], [3.02, 0.403, 5.641], [0.372, 4.979, 11.95], [8.654, 8.731, 12.424], [8.576, 4.22, 15.366], [1.587, 1.288, 16.504], [9.361, 4.649, 11.473], [7.965, 4.151, 12.181], [0.461, 9.756, 5.208], [5.613, 8.032, 12.485], [0.999, 1.764, 8.47], [3.893, 5.045, 10.454], [2.16, 6.698, 7.298], [0.974, 7.541, 9.483], [3.856, 2.95, 12.16], [4.944, 6.432, 6.835], [1.363, 0.512, 5.817], [7.647, 2.368, 9.182], [7.643, 6.786, 15.502], [7.773, 0.113, 8.062], [3.785, 1.352, 9.442], [8.379, 9.39, 5.892], [4.444, 9.19, 12.472], [7.14, 9.61, 6.949], [4.124, 10.233, 6.698], [3.674, 7.267, 7.47], [1.541, 4.083, 11.305], [10.28, 2.947, 6.298], [0.617, 7.956, 10.985], [7.098, 8.072, 16.39], [2.822, 9.08, 12.851], [6.451, 2.483, 10.256], [6.333, 1.364, 11.424], [0.056, 8.493, 7.354], [9.87, 8.713, 5.902], [3.135, 4.35, 11.751], [9.642, 8.63, 11.108], [1.774, 8.898, 11.643], [10.399, 2.3, 17.982], [8.976, 7.382, 13.237], [8.99, 10.047, 13.263], [9.252, 5.818, 6.351], [8.962, 2.128, 6.836], [5.297, 6.989, 11.33], [8.696, 2.766, 14.704], [9.746, 4.379, 5.707], [3.961, 7.389, 9.065], [6.796, 8.162, 7.612], [7.65, 5.815, 6.756], [4.055, 0.388, 8.192], [0.745, 3.134, 7.614], [3.724, 0.459, 10.761], [5.195, 6.688, 22.262], [5.727, 2.234, 16.735], [4.624, 1.155, 12.362], [3.696, 3.135, 19.623], [5.195, 2.804, 23.735], [6.911, 7.978, 19.649], [3.445, 4.1, 23.365], [9.339, 6.002, 14.538], [1.695, 2.804, 23.737], [6.946, 9.351, 23.363], [10.445, 0.321, 21.977], [6.945, 2.85, 21.781], [1.062, 4.078, 16.499], [5.198, 8.056, 23.733], [5.195, 10.496, 23.787], [3.478, 1.583, 18.263], [3.443, 2.849, 21.78], [1.867, 5.48, 17.707], [3.445, 9.35, 23.363], [5.154, 1.571, 20.181], [6.943, 4.1, 23.365], [10.394, 3.513, 19.68], [5.305, 9.255, 19.238], [8.953, 1.569, 20.094], [3.445, 0.322, 21.973], [2.585, 9.63, 19.164], [8.693, 6.686, 22.263], [10.449, 8.1, 21.776], [1.539, 1.771, 20.139], [8.525, 4.118, 19.871], [10.446, 9.348, 23.364], [7.866, 1.392, 15.181], [3.446, 5.572, 21.976], [5.283, 6.892, 20.162], [4.801, 10.349, 16.556], [1.695, 6.686, 22.26], [8.082, 9.626, 20.083], [5.458, 7.285, 13.937], [0.015, 5.447, 18.82], [8.696, 8.055, 23.734], [8.695, 10.497, 23.792], [5.29, 0.585, 18.477], [1.981, 4.199, 19.379], [5.361, 4.177, 19.798], [10.446, 2.848, 21.783], [3.25, 0.599, 15.446], [10.435, 7.394, 19.386], [1.551, 0.634, 18.553], [7.228, 9.518, 15.575], [5.196, 1.437, 22.262], [3.446, 8.099, 21.778], [1.695, 5.246, 23.788], [5.195, 5.246, 23.789], [3.736, 7.656, 15.931], [1.695, 1.436, 22.264], [8.696, 2.805, 23.738], [8.607, 6.921, 20.159], [0.471, 7.05, 15.015], [8.692, 5.246, 23.791], [6.944, 5.572, 21.975], [3.785, 4.205, 17.593], [6.949, 8.101, 21.777], [1.695, 8.054, 23.732], [6.948, 0.324, 21.975], [1.696, 10.495, 23.79], [3.563, 8.006, 19.622], [10.444, 4.1, 23.367], [7.826, 8.069, 17.824], [5.434, 4.706, 15.336], [7.337, 0.584, 18.002], [8.697, 1.437, 22.266], [10.443, 5.572, 21.977], [2.389, 9.203, 16.104], [8.795, 10.29, 14.947], [3.041, 5.334, 13.007], [1.904, 6.148, 14.089], [3.478, 2.676, 15.327], [10.016, 9.656, 15.924], [2.714, 5.987, 15.702], [2.719, 7.841, 13.895], [1.763, 7.01, 20.129], [8.397, 2.875, 13.11], [10.298, 9.954, 18.739], [5.571, 7.662, 16.619], [6.25, 0.684, 15.678], [4.614, 3.502, 16.26], [0.702, 8.462, 16.102], [8.722, 0.243, 19.058], [6.93, 4.045, 20.418], [3.328, 7.048, 17.878], [0.405, 4.954, 13.603], [6.377, 5.892, 14.488], [0.702, 7.457, 17.557], [5.127, 0.847, 14.317]]}, "structure_after_r2SCAN": {"cell_angstrom": [10.5, 10.5, 29.0], "elements": "O O O O O O Si O O O O O Si Si O O Si O O Si O O Si Si O O O Si O Si Si O O O O O Si O O O Si O O Si Si Si O Si Si Si Si Si O O Si Si O O O O O Si O O Si O O O O O O O Hf O Hf Hf O Hf Hf Hf O Hf O O O O O O O Hf Hf O Hf Hf O O O O Hf O O O Hf O O O O Hf O O O O O Hf O O O Hf Hf Hf O Hf O O O Hf Hf O O O O O O O O O O Hf Hf O O O Hf O O Al O Al O O O O O O O O Al V Al V Al O O Al O O", "tags": "1101110100001111010000111111010101100110101000101111100111111001100000012111212122221221212121112122112121121112211121111222212211221222212111221111111111111111111111", "positions_angstrom": [[6.94, 3.835, 11.163], [2.823, 0.075, 13.607], [5.738, 10.232, 6.321], [10.328, 2.302, 15.231], [0.832, 6.563, 11.783], [5.039, 2.463, 9.537], [6.43, 6.566, 7.549], [7.595, 5.331, 13.273], [1.25, 0.537, 7.434], [0.655, 1.933, 5.314], [3.642, 8.702, 6.759], [6.142, 5.999, 9.071], [0.702, 2.671, 16.55], [4.831, 6.342, 9.992], [10.053, 1.356, 9.131], [7.18, 8.715, 12.154], [0.728, 7.141, 7.95], [2.322, 2.028, 9.336], [9.621, 7.134, 5.403], [8.644, 1.46, 8.288], [10.139, 5.967, 7.707], [3.02, 0.403, 5.641], [0.492, 5.0, 12.014], [8.788, 8.777, 12.482], [8.709, 4.286, 15.453], [1.76, 1.396, 16.588], [9.488, 4.64, 11.534], [8.09, 4.163, 12.244], [0.461, 9.756, 5.208], [5.75, 8.058, 12.489], [0.999, 1.764, 8.47], [3.968, 5.077, 10.524], [2.16, 6.698, 7.298], [0.999, 7.565, 9.478], [3.992, 2.99, 12.235], [4.944, 6.432, 6.835], [1.363, 0.512, 5.817], [7.666, 2.384, 9.186], [7.786, 6.858, 15.576], [7.773, 0.113, 8.062], [3.807, 1.355, 9.454], [8.379, 9.39, 5.892], [4.583, 9.229, 12.508], [7.14, 9.61, 6.949], [4.124, 10.233, 6.698], [3.674, 7.267, 7.47], [1.662, 4.082, 11.407], [10.28, 2.947, 6.298], [0.734, 7.97, 11.002], [7.236, 8.143, 16.461], [2.96, 9.096, 12.886], [6.505, 2.494, 10.294], [6.406, 1.351, 11.444], [0.056, 8.493, 7.354], [9.87, 8.713, 5.902], [3.246, 4.38, 11.835], [9.788, 8.687, 11.184], [1.931, 8.87, 11.667], [10.569, 2.428, 18.068], [9.138, 7.453, 13.329], [9.055, 10.109, 13.321], [9.252, 5.818, 6.351], [8.962, 2.128, 6.836], [5.364, 7.06, 11.317], [8.837, 2.83, 14.797], [9.746, 4.379, 5.707], [3.961, 7.389, 9.065], [6.796, 8.162, 7.612], [7.65, 5.815, 6.756], [4.055, 0.388, 8.192], [0.745, 3.134, 7.614], [3.762, 0.494, 10.8], [5.363, 6.844, 22.365], [5.895, 2.33, 16.81], [4.706, 1.168, 12.387], [3.88, 3.282, 19.724], [5.362, 2.96, 23.838], [7.078, 8.122, 19.737], [3.612, 4.256, 23.468], [9.491, 6.068, 14.623], [1.863, 2.96, 23.84], [7.114, 9.507, 23.466], [10.613, 0.477, 22.08], [7.112, 3.006, 21.884], [1.234, 4.177, 16.571], [5.365, 8.212, 23.836], [5.362, 10.652, 23.89], [3.642, 1.728, 18.386], [3.611, 3.005, 21.883], [2.038, 5.574, 17.79], [3.613, 9.506, 23.466], [5.34, 1.71, 20.269], [7.11, 4.256, 23.468], [10.568, 3.626, 19.782], [5.466, 9.392, 19.319], [9.121, 1.706, 20.192], [3.613, 0.478, 22.076], [2.756, 9.763, 19.242], [8.861, 6.842, 22.366], [10.616, 8.256, 21.88], [1.69, 1.902, 20.247], [8.719, 4.255, 20.028], [10.613, 9.504, 23.467], [8.002, 1.457, 15.267], [3.614, 5.728, 22.079], [5.45, 7.045, 20.268], [4.92, 10.475, 16.641], [1.862, 6.842, 22.364], [8.269, 9.754, 20.178], [5.629, 7.324, 13.943], [0.186, 5.553, 18.905], [8.863, 8.211, 23.837], [8.862, 10.653, 23.895], [5.453, 0.72, 18.561], [2.155, 4.324, 19.48], [5.533, 4.327, 19.941], [10.614, 3.004, 21.886], [3.377, 0.664, 15.475], [10.597, 7.472, 19.471], [1.734, 0.779, 18.651], [7.35, 9.594, 15.656], [5.364, 1.593, 22.365], [3.614, 8.255, 21.881], [1.862, 5.402, 23.891], [5.362, 5.402, 23.893], [3.868, 7.738, 16.025], [1.863, 1.592, 22.368], [8.864, 2.961, 23.841], [8.762, 7.062, 20.264], [0.628, 7.089, 15.132], [8.859, 5.402, 23.894], [7.111, 5.728, 22.078], [3.97, 4.311, 17.69], [7.116, 8.257, 21.88], [1.862, 8.21, 23.835], [7.115, 0.48, 22.078], [1.864, 10.651, 23.893], [3.723, 8.137, 19.714], [10.612, 4.256, 23.47], [7.959, 8.157, 17.899], [5.604, 4.777, 15.406], [7.507, 0.69, 18.104], [8.865, 1.593, 22.369], [10.61, 5.728, 22.08], [2.527, 9.289, 16.157], [8.902, 10.348, 15.007], [3.163, 5.367, 13.092], [2.058, 6.18, 14.19], [3.654, 2.75, 15.415], [10.145, 9.712, 15.953], [2.893, 6.05, 15.794], [2.857, 7.886, 13.964], [1.927, 7.15, 20.234], [8.527, 2.911, 13.204], [10.464, 10.121, 18.808], [5.706, 7.751, 16.675], [6.365, 0.765, 15.729], [4.779, 3.594, 16.341], [0.844, 8.543, 16.176], [8.893, 0.38, 19.15], [7.113, 4.226, 20.539], [3.477, 7.164, 17.974], [0.535, 5.022, 13.671], [6.541, 5.953, 14.534], [0.87, 7.586, 17.658], [5.243, 0.901, 14.363]]}, "run_times": ["melt and quench of 2 cells with the learned potential PET-MAD, 64 runs (166 atoms): 2,394 to 5,449 s each on 4 vCPUs (AMD EPYC, Intel Xeon).", "r²SCAN relaxation, 128 runs (166 atoms): 111 to 646 s each on 16 vCPUs (AMD EPYC, Intel Xeon).", "HSE06 single point, 4 runs (166 atoms): 408 to 1,117 s each on 16 vCPUs (AMD EPYC, Intel Xeon)."]}